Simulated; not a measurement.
{"formula": "La2RhPd3Ge4", "space_group": "P-4m2", "property": "optical response and colour of a metal", "method": {"name": "r²SCAN", "program": "dft", "known_error": "In our tests on 21 metals, its reflectance near 633 nm missed the measured one by 4 percentage points in the median, but by 19 to 28 in copper, TiN and AuAl₂, and in an earlier test by 38 in VN."}, "notes": ["The spectrum is that of independent particles, without local fields or spin–orbit coupling. The free electrons' damping isn't calculated, but taken as 0.1 eV. The transitions between bands are smeared by 0.1 eV, and their lifetimes, which would smooth peaks and dips, are left out.", "A reflectance is a flat surface's at normal incidence, and the colour is that of its mirror reflection in daylight. They and ε are means over polarisations. The film is free-standing and has that mean ε, and the sunlight is AM1.5G. The sphere is far smaller than the wavelength, and a value for a range is a mean over photon energy. The dip is the lowest clear local minimum from 390 to 750 nm, and its place is only rough.", "r²SCAN misplaces the f levels of La, so the transitions from or to them are unreliable.", "The lowest plasmon is taken as the first energy at which ε₁ rises through zero with an ε₂ under 2, or under 5 if that zero is sharp. The strongest peak of energy loss can lie far higher. Over 8 eV ε₁ often grazes zero, so the plasmon can be many eV wide, and another zero could have counted. Its energy hasn't been tested against measurement."], "values": {"unscreened_plasma_energy_of_free_electrons_eV": 4.05, "least_unscreened_plasma_energy_over_polarisations_eV": 2.12, "polarisation_of_plasmon_and_onset": "across c", "lowest_plasmon_eV": 13.33, "interband_onset_eV": null, "reflectance_percent": {"450 nm": 43, "550 nm": 48, "633 nm": 53, "650 nm": 55}, "permittivity_at_633_nm": {"ε1": -3.6, "ε2": 13}, "dip_in_reflectance": {"wavelength_nm": 400, "reflectance_percent": 34}, "interband_ε2": {"0.5 eV": 68, "0.75 eV": 48, "1 eV": 28, "1.25 eV": 22, "1.5 eV": 18, "2 eV": 13, "3 eV": 7.3, "5 eV": 7.8}, "plasmonic_quality_−ε1/ε2_at_633_nm": 0.27, "colour_CIELAB": {"L*": 76, "a*": -1, "b*": 7, "C*": 7}, "sunlight_absorbed_by_an_opaque_piece_percent": 41, "daylight_through_a_10_nm_film_percent": 34, "width_of_hyperbolic_range_eV": 0.0, "absorption_of_a_small_sphere_in_water_um2_per_um3": {"400 to 700 nm": 23, "700 to 1350 nm": 6.4}, "mean_interband_ε2_from_800_to_2500_nm": 34}, "structure": {"cell": {"a": 4.344, "c": 10.201}, "sites": [["La", "2g", 0, 0.5, 0.2538], ["Rh", "1a", 0, 0, 0], ["Pd", "1b", 0.5, 0.5, 0], ["Pd", "2g", 0, 0.5, 0.6284], ["Ge", "1c", 0.5, 0.5, 0.5], ["Ge", "1d", 0, 0, 0.5], ["Ge", "2g", 0, 0.5, 0.875]], "relaxed_in": "r²SCAN", "starting_structure": "a calculated one from the Alexandria database"}, "ground_state": {"method": "r²SCAN", "program": "dft", "energy_above_hull_meV_per_atom": 21, "magnetic_order": "none"}, "notes_on_the_results": {"notes": ["The free electrons' plasma energy is 4.05 eV (4.7 across c and 2.1 along c). The plasmon is given for light polarised across c, where the crystal conducts best. That polarisation's ε₁ first rises through zero at 2.98 eV, but with an ε₂ of 6.6 that is too damped to count as a plasmon. The lowest zero that is sharp, or has little loss, is the plasmon at 13.33 eV.", "Up to 8 eV, the mean ε₂ of the transitions between bands has a local peak of 9.5 at 3.8 eV. For light polarised across c, the ε₂ of the transitions between bands is already over 1 at 0.3 eV, the lowest energy that is looked at, so no onset is given. A clear window, in which it stays under 1 just above the plasmon, is looked for only where the plasmon lies under 5 eV.", "Between 0.5 and 5 eV, a small sphere of it in water absorbs with its most prominent peak at 2.85 eV, where its cross-section for each volume is 34 μm² per μm³ and ε is −1.7 + 7.0i for the polarisation that absorbs most. By 5 eV that cross-section has risen further, to 54. The sphere's plasmon needs ε₁ near −3.5 and a small ε₂.", "From 5.22 eV to 6.19 eV, ε₁ is negative for one polarisation and positive for another, and that is the widest of several such stretches. But to count as hyperbolic it has to be larger in size than ε₂ in both, and no such range is 0.05 eV wide. Within that stretch it comes nearest at 5.67 eV, where ε is 1.1 + 7.3i across c and −1.4 + 8.9i along c."]}, "run_times": {"this_property": ["r²SCAN single point with independent-particle optics (10 atoms, 294 k-points, 147-point k-mesh for the optics, 177 bands, k·p interpolation between the k-points): 2.0 min on 4 vCPUs (AMD EPYC)."]}}